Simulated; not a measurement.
{"formula": "TaCoRu2", "space_group": "P4/mmm", "property": "electric field gradients and quadrupole couplings", "method": {"name": "r²SCAN", "program": "dft", "known_error": "In our tests on 74 crystals, none a known magnet or with a U, 83 quadrupole couplings lay typically 10% from the measured ones, but small ones can be far off, and in four salts with nearly degenerate d orbitals Fe's Mössbauer splittings were mostly 1.6 to 3 times too large."}, "notes": ["The gradients are for atoms at rest. Vzz is the tensor's principal value of largest size. A coupling is the size of eQVzz/h, for the isotope's tabulated quadrupole moment Q (Stone, IAEA, INDC(NDS)-0833, 2021).", "Spin–orbit coupling is left out, which can move the gradients at and beside Ta. In our tests it moved some heavy elements' by next to nothing, and Bi's in Bi₂Se₃ by over half.", "The remaining notes are on the crystal's structure and ground state.", "r²SCAN puts the magnetic metals Cr, Fe and Co too low in energy beside many of their compounds, so one that has been made can seem unstable, most of all where that element is among its competing phases.", "r²SCAN can give a metal moments that are too large, or that the real one lacks, and can choose the wrong order."], "caution": "Some of these results are doubtful; see the notes after them.", "structure": {"cell": {"a": 3.845, "c": 3.732}, "sites": [["Ta", "1a", 0, 0, 0], ["Co", "1c", 0.5, 0.5, 0], ["Ru", "2e", 0, 0.5, 0.5]], "relaxed_in": "r²SCAN", "starting_structure": "a calculated one from the Alexandria database"}, "values": {"sites": {"Ta": {"Vzz_1e21_V_per_m2": -1.9, "asymmetry": 0.05, "isotope": "181Ta", "quadrupole_coupling_size_MHz": 146, "highest_NQR_line_MHz": 31.2}, "Co": {"Vzz_1e21_V_per_m2": 3.14, "asymmetry": 0.08, "Vzz_axis": "at right angles to c", "isotope": "59Co", "quadrupole_coupling_size_MHz": 31.9, "highest_NQR_line_MHz": 6.83}, "Ru": {"Vzz_1e21_V_per_m2": 2.67, "asymmetry": 0.01, "isotope": "101Ru", "quadrupole_coupling_size_MHz": 29.7, "highest_NQR_line_MHz": 8.9}}}, "ground_state": {"method": "r²SCAN", "program": "dft", "energy_above_hull_meV_per_atom": 98, "magnetic_order": "antiferromagnetic"}, "notes_on_the_results": {"notes": ["By Löwdin's projections, Co's d orbitals hold 7.72 electrons, and dxy + dx²−y² − (dxz + dyz)/2 − dz² is +0.10, with z along the axis of Vzz. These counts move charge from anions to cations, so they compare only between sites with like neighbours, and to about 0.03 electron. A positive imbalance makes Vzz more positive, but uneven p orbitals, which aren't counted, often outweigh it.", "At Ta and Ru, a coarser mesh of k-points may change the gradient by up to a quarter, or by 0.04 × 10²¹ V/m² where it is small.", "The gradients are those of the magnetic state, whose order, uneven filling of the orbitals or slight distortion can give a site a gradient or an asymmetry that the structure's symmetry forbids. Where it makes a site's atoms differ, the largest is given. Vzz runs from +1.94 to +2.67 at Ru. An NQR line leaves out the hyperfine field of that order, which would split it.", "The remaining notes are on the crystal's structure and ground state.", "In its magnetic order, a distortion strains the crystal by up to 0.5%, which is averaged out in the structure that is given."]}, "run_times": {"this_property": ["r²SCAN single point with electric field gradients, 2 runs (8 atoms, spin-polarised): 62 s (1,716 k-points) and 89 s (3,564 k-points) on 16 vCPUs (AMD EPYC).", "r²SCAN single point (8 atoms, 1,872 k-points, spin-polarised): 59 s on 16 vCPUs (AMD EPYC).", "Together these used 56 vCPU-minutes."]}}